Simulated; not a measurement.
{"formula": "Mn5FeCo6", "space_group": "Cmmm", "property": "magnetic ground state among collinear orders", "method": {"name": "r²SCAN", "program": "dft", "known_error": "On metals of V to Ni other than oxides and halides in our tests, it told rightly whether a magnet has a net moment or is an antiferromagnet in 82 of 96, made strong magnets' net moments 14% too large on average, and gave moments to 13 of 22 that have no magnetic order. Its competing phases and elements may have used any of our builds. Put on one zero, their energies agreed within 0.13 meV per atom in nine of ten, but about one magnetic run in fifty ended in another state."}, "notes": ["The moments are spins alone, and a site's is that within a sphere whose radius is about 0.4 of its atom's shortest bond.", "A label such as Mn1 counts that element's sites, in the structure's order.", "The polarisation is averaged over about 0.1 eV.", "Moments that are too large can reverse the polarisation's sign, as they do in iron.", "r²SCAN puts the magnetic metals Cr, Fe and Co too low in energy beside many of their compounds, so one that has been made can seem unstable, most of all where that element is among its competing phases.", "In our tests r²SCAN made most magnetic metals' net moments too large, a few by over half. A weak moment can be several times too large, and even a large one may not be real.", "r²SCAN's large moments on Mn made several metals' volumes over 5% too large in our tests."], "caution": "Some of these results are doubtful; see the notes after them.", "structure": {"cell": {"a": 4.019, "b": 12.05, "c": 5.68}, "sites": [["Mn", "2a", 0, 0, 0], ["Mn", "4i", 0, 0.3335, 0], ["Mn", "4j", 0, 0.3328, 0.5], ["Fe", "2d", 0, 0, 0.5], ["Co", "4l", 0, 0.5, 0.2531], ["Co", "8n", 0, 0.1656, 0.2513]], "relaxed_in": "r²SCAN", "starting_structure": "a calculated one from the Alexandria database"}, "values": {"magnetic_order": "ferromagnetic", "kind_of_order_is_decided_in_this_method": true, "net_moment_μB_per_formula_unit": 25.25, "magnetisation_T": 2.14, "site_moments_μB": {"Mn1": 3.07, "Mn2": 3.02, "Mn3": 3.02, "Fe": 3.0, "Co1": 1.39, "Co2": 1.31}, "spin_polarisation_at_fermi_level_percent": 83, "list_of_orders": [{"order": "parallel spins", "energy_meV_per_magnetic_atom": 0}, {"order": "spins opposed in none of the Co2–Fe pairs at 2.44 Å, none of the Co1–Fe pairs at 2.45 Å, none of the Co2–Mn1 pairs at 2.45 Å, 1/3 of the Co2–Mn3 pairs at 2.46 Å and 1/3 of the Co2–Mn2 pairs at 2.47 Å", "energy_meV_per_magnetic_atom": 38}, {"order": "spins opposed in none of the Co2–Fe pairs at 2.44 Å, none of the Co1–Fe pairs at 2.45 Å, all of the Co2–Mn1 pairs at 2.45 Å, none of the Co2–Mn3 pairs at 2.46 Å and none of the Co2–Mn2 pairs at 2.47 Å", "energy_meV_per_magnetic_atom": 50}, {"order": "Fe opposed to Mn and Co (spins opposed in all of the Co2–Fe pairs at 2.44 Å, all of the Co1–Fe pairs at 2.45 Å, none of the Co2–Mn1 pairs at 2.45 Å, none of the Co2–Mn3 pairs at 2.46 Å and none of the Co2–Mn2 pairs at 2.47 Å) (2.2 μB on Fe)", "energy_meV_per_magnetic_atom": 130}]}, "ground_state": {"method": "r²SCAN", "program": "dft", "energy_above_hull_meV_per_atom": 60}, "notes_on_the_results": {"notes": ["By their coarse meshes of k-points, the list's energies can be several meV off.", "This is the lowest state found from 52 collinear starts. The list's distances and energies, per Mn or Fe or Co atom, are from rougher runs with fewer k-points, on the structure relaxed from parallel spins. With the two compared states relaxed and with the full k-points, the best other state lies 26 meV per Mn or Fe or Co atom higher. The list leaves out further states, from +111 up.", "The best other state, which lay at +38 meV per Mn or Fe or Co atom in the rougher runs, has relaxed into a structure that differs from the ground state's by a strain of up to 3.2% and shifts of up to 0.04 Å. A start with parallel spins that is relaxed from there reaches no clearly lower form.", "It isn't a half-metal: the minority spin has a gap of 0.12 eV, but the Fermi level lies 0.29 eV below it."]}}